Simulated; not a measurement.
{"material": "amorphous In₈₁Ge₁₉ oxide", "nominal_atomic_percent": {"Ge": 7.32, "In": 31.21, "O": 61.46}, "how_its_cells_were_made": "The learned potential PET-MAD-S 1.6 cooled 6 melts of about 102 atoms (starting temperature 3000 to 3500 K) at 67 to 77 K/ps, with its pressure corrected to DFT's, to 45% of their starting temperature, and then to 300 K in a few ps. VASP, in r²SCAN+rVV10 without spin, then relaxed each glass's atoms and volume at 0 K. Springs kept the hot anions from pairing. So fast a quench leaves more disorder than a real glass has, and the composition may really crystallise or unmix.", "cell": "Number 6 of 6. One cell's values scatter about the glass's.", "atoms_in_the_cell": {"Ge": 8, "In": 32, "O": 64}, "structure": {"method": "A learned potential's quench, last relaxed in r²SCAN+rVV10 by our DFT code.", "cubic_cell_side_angstrom": 10.964, "positions_angstrom": {"Ge": [[5.18, 1.72, 7.9], [1.65, 7.41, 0.93], [3.29, 0.33, 5.51], [2.08, 5.85, 9.46], [7.71, 9.35, 1.09], [5.21, 7.15, 5.74], [10.08, 5.96, 7.06], [6.59, 1.45, 1.42]], "In": [[8.23, 7.56, 4.31], [5.11, 6.64, 10.55], [0.96, 2.2, 4.27], [1.63, 4.33, 1.85], [4.14, 3.58, 10.79], [9.63, 2.45, 6.97], [10.64, 9.33, 2.13], [6.03, 4.6, 2.48], [0.55, 6.4, 4.26], [7.98, 10.12, 6.91], [5.85, 9.92, 3.64], [1.95, 3.2, 7.26], [1.49, 1.14, 0.4], [10.79, 8.68, 9.29], [8.92, 4.23, 4.1], [5.27, 4.79, 7.64], [3.55, 4.51, 4.53], [9.33, 6.32, 1.28], [0.04, 9.87, 5.59], [9.32, 3.0, 1.43], [3.07, 8.35, 3.38], [7.61, 7.72, 9.03], [2.17, 7.99, 6.87], [1.89, 0.13, 8.37], [9.33, 0.55, 10.04], [7.45, 3.79, 9.72], [4.17, 9.64, 0.43], [8.92, 0.8, 4.29], [3.73, 1.77, 2.53], [6.19, 2.11, 5.04], [10.68, 3.52, 9.57], [4.9, 9.52, 8.21]], "O": [[9.92, 2.38, 3.37], [9.18, 8.79, 5.68], [8.85, 9.72, 8.99], [0.29, 3.22, 5.92], [4.8, 8.71, 2.22], [6.66, 8.64, 7.43], [9.1, 4.57, 10.83], [10.57, 2.04, 0.12], [6.26, 5.87, 6.19], [5.8, 4.93, 0.49], [7.75, 9.16, 2.83], [9.42, 5.89, 5.33], [9.54, 4.48, 7.81], [7.16, 0.06, 5.05], [6.14, 0.33, 8.37], [1.47, 8.34, 4.84], [9.57, 7.13, 8.3], [3.43, 10.19, 9.54], [3.44, 4.47, 6.63], [7.4, 2.94, 2.4], [4.85, 0.9, 6.15], [3.27, 7.59, 0.2], [7.86, 1.8, 0.22], [1.41, 5.71, 0.14], [0.72, 6.37, 6.44], [6.24, 8.2, 4.8], [6.66, 5.76, 9.08], [5.69, 8.5, 10.03], [6.1, 2.94, 6.97], [9.58, 0.45, 6.34], [7.81, 5.76, 2.98], [0.61, 1.93, 8.33], [3.76, 4.05, 2.22], [3.13, 0.27, 1.25], [6.43, 10.57, 0.85], [10.38, 4.75, 2.27], [3.2, 2.07, 4.54], [1.53, 4.51, 4.02], [1.69, 9.04, 1.79], [2.14, 3.14, 10.86], [0.49, 10.65, 10.08], [1.5, 0.57, 5.68], [3.78, 5.35, 9.43], [4.2, 7.55, 7.17], [1.15, 4.67, 8.6], [10.04, 7.49, 3.03], [8.83, 2.3, 8.9], [8.24, 2.73, 5.33], [5.81, 1.02, 3.05], [1.54, 2.19, 2.3], [3.22, 10.03, 6.88], [1.68, 7.44, 8.9], [7.96, 7.75, 0.33], [3.39, 1.83, 8.16], [3.93, 6.69, 4.56], [5.08, 2.08, 0.86], [10.87, 7.79, 0.36], [1.88, 6.57, 2.5], [10.6, 10.69, 3.67], [0.7, 9.45, 7.54], [9.21, 10.28, 0.89], [5.5, 3.1, 9.28], [3.77, 10.25, 4.17], [5.52, 3.92, 4.3]]}}, "density": {"method": "The volume that VASP's r²SCAN+rVV10 gave after the learned potential's quench.", "known_error": "It was 4% from the measured density (root mean square) in 45 oxide glasses and dense films.", "g_per_cm3": 6.65}, "thermal_conductivity": {"method": "Calculated by the harmonic theory of Allen and Feldman, in r²SCAN+rVV10 without spin, by our plane-wave PAW DFT code. That relaxed the cell's atoms again at its volume, to 0.003 eV/Å, and found its force constants by perturbation theory, at 500 eV and Γ. They were interpolated to 4×4×4 wavevectors, with the long-ranged forces of the Born charges. A mode's diffusivity sums its couplings to the others by the heat flux, and we gave that sum's delta function a Gaussian's standard deviation of 1 meV, which is four spacings of the lower half of the modes. The modes have Bose–Einstein statistics, and the structure is frozen at every temperature. Anharmonicity, the long free paths of sound waves, any electrons' heat and a film's interfaces are left out.", "known_error": "It usually reads low, and it failed its check on films. For about 55 bulk oxide glasses at room temperature, it gave a median 0.8 of the measured value, and 0.65 to 1.1 for eight in ten. About a quarter of those were measured as diffusivities, which we multiplied by our own heat capacities. For 19 oxide and nitride films the median was 0.8 too, but that range was 0.5 to 1.6, and it predicted the changes between one laboratory's films no better than assuming none. In–Zn and In–Ga–Zn oxides read 0.45 to 0.75, and no oxide of Hf or Zr could be checked. Other temperatures are nearly unchecked, and the cold values can be much lower still, as Si₃N₄'s was at 100 K.", "at_300_k_w_per_m_k": 0.773, "along_x_y_and_z_at_300_k_w_per_m_k": [0.772, 0.756, 0.792], "by_temperature_w_per_m_k": {"100 K": 0.431, "150 K": 0.571, "200 K": 0.666, "250 K": 0.73, "300 K": 0.773, "400 K": 0.825, "500 K": 0.853, "600 K": 0.869}}, "dielectric_response": {"method": "Perturbation theory in r²SCAN+rVV10 by our DFT code, on a shifted 2×2×2 mesh, with the ions' part from the harmonic modes at Γ. One soft mode can dominate that part in a cell.", "known_error": "These weren't themselves checked against measurements. In 356 oxide cells both constants were a median 2% above those of a method in VASP, whose static constant erred by about 25% against measured oxides. That one was 1.6 to 1.8 times too high for five of nine films with much La or Zr, and only 0.4 to 0.6 of the four highest measured constants, those of Nb₂O₅, SrTa₂O₆, LaLuO₃ and a bismuth borate.", "electronic_dielectric_constant": 4.38, "static_dielectric_constant": 15.6, "mean_born_charges_e": {"Ge": 3.55, "In": 3.32, "O": -2.1}}, "run_times": ["r²SCAN+rVV10 relaxation, perturbation theory with a field and Allen–Feldman sums in our DFT code (104 atoms): 997 s on 16 vCPUs (AMD EPYC)."]}